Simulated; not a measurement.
{"formula": "AgMg2GaSe4", "space_group": "I-42m", "property": "phonon spectrum", "method": {"name": "harmonic phonons by finite displacements in r²SCAN+rVV10", "program": "The DFT code for the forces and phonopy 4.13 for the interpolation, with our own scripts for the force constants and sums", "known_error": "In our tests of r²SCAN on insulators without moments, the highest optical frequency at Γ, without any longitudinal shift, was typically 1.3% from the measured one (91 crystals) and the entropy at 298 K 1.2% (62), with nine in ten within about 6 and 4%, but one soft polar mode was 30% too low."}, "notes": ["The force constants are from frozen waves at 4 distinct wavevectors, on a superlattice that is at least 11 Å across.", "The LO–TO splitting is from Born charges and ε∞ found by perturbation theory with r²SCAN.", "The optical frequencies at Γ are without the shift of the longitudinal modes.", "The sums over the modes are given whether or not the crystal survives to each temperature, and leave out anharmonicity and thermal expansion.", "An instability between the calculated wavevectors could be missed, as could a weak one to a uniform strain.", "The Debye temperature is that of a Debye spectrum with the same mean frequency, and can lie far from the usual one, which rests on the sound waves.", "The dispersion's lines are in the reciprocal axes of the conventional cell, and run from Γ up to the wave that doubles the primitive cell. A point with * is interpolated, which is least sure for the lowest branches, and can make a real mode imaginary. At ζ = 0 the longitudinal modes have their shift for that direction.", "Wavevectors q are in the reciprocal axes of the conventional cell.", "The remaining notes are on the crystal's structure and ground state.", "r²SCAN+rVV10 puts Cu's and Ag's filled d levels too high, so such a compound's gap is typically 0.6 to 1.1 eV too narrow, and can close."], "values": {"has_imaginary_modes": false, "highest_frequency_cm-1": 324, "optical_frequencies_at_gamma_cm-1": [44, 44, 54, 98, 103, 103, 142, 142, 149, 156, 164, 199, 242, 242, 245, 274, 285, 287, 287, 288, 288], "highest_longitudinal_frequency_at_gamma_cm-1": 324, "frequencies_at_zone_boundary_cm-1": {"q = (1/2, 1/2, 0)": [35, 39, 40, 50, 52, 68, 72, 94, 130, 134, 136, 149, 151, 176, 190, 246, 247, 250, 279, 285, 285, 289, 295, 306], "q = (1/2, 0, 1/2)": [36, 41, 50, 59, 66, 74, 98, 99, 117, 120, 131, 141, 159, 164, 192, 242, 248, 252, 274, 276, 287, 287, 306, 309], "q = (0, 0, 1)": [36, 36, 44, 60, 60, 73, 79, 79, 100, 126, 143, 143, 152, 179, 188, 244, 244, 260, 269, 283, 283, 304, 304, 322]}, "dispersion_cm-1": {"(ζ, 0, 0)": {"ζ = 0": [0, 0, 0, 44, 44, 54, 98, 103, 103, 142, 145, 149, 156, 164, 199, 242, 245, 251, 274, 285, 287, 287, 288, 322], "ζ = 1/4*": [25, 30, 44, 48, 58, 61, 88, 100, 107, 129, 140, 154, 159, 165, 196, 243, 245, 252, 271, 280, 287, 290, 293, 319], "ζ = 1/2*": [34, 47, 48, 57, 71, 73, 88, 102, 114, 122, 132, 144, 158, 165, 191, 243, 248, 251, 273, 278, 288, 293, 298, 312], "ζ = 3/4*": [37, 43, 48, 60, 66, 71, 80, 87, 118, 126, 133, 141, 160, 168, 188, 245, 248, 254, 269, 287, 288, 298, 305, 309], "ζ = 1": [36, 36, 44, 60, 60, 73, 79, 79, 100, 126, 143, 143, 152, 179, 188, 244, 244, 260, 269, 283, 283, 304, 304, 322]}, "(ζ, ζ, 0)": {"ζ = 0": [0, 0, 0, 44, 44, 54, 98, 103, 103, 142, 145, 149, 156, 164, 199, 242, 245, 251, 274, 285, 287, 287, 288, 322], "ζ = 1/8*": [18, 23, 36, 45, 51, 58, 90, 102, 105, 135, 140, 153, 159, 165, 197, 243, 244, 251, 272, 283, 287, 290, 290, 320], "ζ = 1/4*": [32, 38, 46, 46, 65, 79, 80, 95, 104, 127, 137, 153, 161, 168, 194, 244, 245, 251, 272, 280, 287, 291, 294, 314], "ζ = 3/8*": [37, 40, 43, 47, 67, 70, 74, 92, 118, 130, 136, 151, 157, 173, 191, 246, 247, 250, 276, 282, 286, 290, 297, 307], "ζ = 1/2": [35, 39, 40, 50, 52, 68, 72, 94, 130, 134, 136, 149, 151, 176, 190, 246, 247, 250, 279, 285, 285, 289, 295, 306]}, "(0, 0, ζ)": {"ζ = 0": [0, 0, 0, 44, 44, 54, 98, 103, 103, 142, 142, 155, 156, 164, 199, 242, 242, 252, 274, 287, 287, 288, 288, 324], "ζ = 1/4*": [14, 14, 29, 46, 46, 55, 95, 100, 100, 143, 143, 153, 156, 167, 197, 242, 242, 254, 273, 286, 286, 291, 291, 324], "ζ = 1/2*": [26, 26, 44, 50, 50, 65, 86, 92, 92, 143, 143, 146, 154, 172, 193, 243, 243, 257, 272, 285, 285, 296, 296, 323], "ζ = 3/4*": [34, 34, 45, 56, 56, 76, 83, 83, 87, 135, 143, 143, 153, 177, 189, 244, 244, 259, 270, 284, 284, 302, 302, 322], "ζ = 1": [36, 36, 44, 60, 60, 73, 79, 79, 100, 126, 143, 143, 152, 179, 188, 244, 244, 260, 269, 283, 283, 304, 304, 322]}}, "density_of_states": {"bin_width_cm-1": 20, "percent_of_modes": [0, 7, 11, 8, 7, 3, 9, 8, 5, 4, 0, 0, 12, 5, 14, 6, 0]}, "mean_frequency_cm-1": 167, "mean_frequency_by_element_cm-1": {"Ag": 73, "Mg": 250, "Ga": 179, "Se": 146}, "debye_temperature_of_the_mean_frequency_K": 321, "widest_gap_cm-1": 43, "branch_groups": [{"branches": 14, "range_cm-1": [0, 179], "kinetic_energy_percent": {"Se": 61, "Ag": 21}}, {"branches": 1, "range_cm-1": [188, 199], "kinetic_energy_percent": {"Se": 94}}, {"branches": 3, "range_cm-1": [242, 260], "kinetic_energy_percent": {"Ga": 53, "Se": 45}}, {"branches": 6, "range_cm-1": [269, 324], "kinetic_energy_percent": {"Mg": 79, "Se": 19}}], "zero_point_energy_meV_per_atom": 31.1, "vibrational_free_energy_meV_per_atom": {"50 K": 30, "100 K": 25, "200 K": 3, "298 K": -30, "600 K": -173, "1000 K": -422}, "vibrational_entropy_J_per_K_mol_atoms": {"50 K": 6.0, "100 K": 14.3, "200 K": 27.5, "298 K": 36.5, "600 K": 53.3, "1000 K": 65.9}, "isochoric_heat_capacity_J_per_K_mol_atoms": {"50 K": 8.7, "100 K": 15.7, "200 K": 21.6, "298 K": 23.3, "600 K": 24.5, "1000 K": 24.8}, "isochoric_specific_heat_at_298_K_J_per_g_K": 0.344, "mean_on_site_force_constant_N_per_m": {"Ag": 48, "Mg": 100, "Ga": 161, "Se": 127}, "rms_displacement_along_one_axis_at_298_K_Å": {"Ag": 0.172, "Mg": 0.128, "Ga": 0.112, "Se": 0.119}, "rms_displacement_along_one_axis_at_0_K_Å": {"Ag": 0.055, "Mg": 0.061, "Ga": 0.045, "Se": 0.046}, "rms_displacement_by_axis_at_298_K_Å": {"Ag": {"c": 0.187, "perpendicular to c": 0.164}, "Mg": {"c": 0.131, "perpendicular to c": 0.127}, "Ga": {"c": 0.11, "perpendicular to c": 0.113}, "Se": {"c": 0.122, "perpendicular to c": 0.117}}}, "structure": {"cell": {"a": 5.987, "c": 11.27}, "sites": [["Ag", "2a", 0, 0, 0], ["Mg", "4d", 0, 0.5, 0.25], ["Ga", "2b", 0, 0, 0.5], ["Se", "8i", 0.2324, 0.2324, 0.3769]], "relaxed_in": "r²SCAN+rVV10", "starting_structure": "a calculated one, made by putting other elements into a structure from the Materials Project or the Crystallography Open Database and relaxing it with the learned potential PET-OMat"}, "ground_state": {"method": "r²SCAN+rVV10", "program": "dft", "energy_above_hull_meV_per_atom": 17, "magnetic_order": "none"}, "notes_on_the_results": {"notes": ["The zone's boundary is listed only where a wave doubles the cell. The softest mode there has 56% of its kinetic energy on Ag and 35% on Se, and moves the atoms mostly perpendicular to c. Ag moves furthest."]}, "run_times": {"this_property": ["r²SCAN+rVV10 single point, 11 runs (8 atoms, 128 k-points): 13 to 29 s each on 4 vCPUs (AMD EPYC), summing to 4.8 min.", "r²SCAN+rVV10 single point, 24 runs (16 atoms, 64 k-points): 14 to 24 s each on 16 vCPUs (AMD EPYC), summing to 7.7 min.", "r²SCAN DFPT permittivity and Born charges with their ground state (8 atoms, 75 k-points, further k-points of its own for the field's response): 39 s on 4 vCPUs (AMD EPYC 9R45).", "phonopy, phonon spectrum and thermal properties from given force constants (8 atoms): 2 s on 4 vCPUs (AMD EPYC).", "phonopy, phonon density of states from given force constants (8 atoms): 2 s on 4 vCPUs (AMD EPYC).", "phonopy, phonon dispersion from given force constants (8 atoms): 1 s on 4 vCPUs (AMD EPYC).", "Together these used 2.4 vCPU-hours."]}}